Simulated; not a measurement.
{"formula": "PtS2O6F2", "space_group": "P-3", "property": "phonon spectrum", "method": {"name": "harmonic phonons by finite displacements in r²SCAN+rVV10", "program": "The DFT code for the forces and phonopy 4.13 for the dynamical matrices, with our own scripts for the force constants, their interpolation and the sums", "known_error": "In our tests of r²SCAN on magnetic insulators, mostly with a U, the highest optical frequency at Γ, without any longitudinal shift, was typically 1% from the measured one and at worst 35% (17 crystals), and the entropy, which lacks the spins' part, up to 22% too low (4). Those tests had phonopy's usual interpolation, and not this one, which hasn't been tested against measurement. It's least sure for the softest sound waves, which it can make too stiff or too soft, and so for the displacements, above all in layers, chains or molecules."}, "notes": ["The force constants are from frozen waves at 4 distinct wavevectors, on a superlattice that is at least 9 Å across. One further wave was calculated apart, and the interpolation doesn't use it.", "The LO–TO splitting is from Born charges and ε∞ found by perturbation theory with PBEsol+U, on the crystal as relaxed in PBEsol+U, with a U of 2.5 eV on Pt, so the longitudinal modes and the highest frequency are less sure than the rest.", "The optical frequencies at Γ are without the shift of the longitudinal modes.", "The sums over the modes are given whether or not the crystal survives to each temperature, and leave out anharmonicity, thermal expansion and the spins' part.", "An instability between the calculated wavevectors could be missed, as could a weak one to a uniform strain.", "The Debye temperature is that of a Debye spectrum with the same mean frequency, and can lie far from the usual one, which rests on the sound waves.", "The values leave out spin–orbit coupling.", "The remaining notes are on the crystal's structure and ground state.", "Without a U, the gap in r²SCAN+rVV10 of a compound with moments on an open d shell can be several times too narrow.", "With spin–orbit coupling a gap in r²SCAN+rVV10 is usually too narrow, so it needn't be nearer the real one than the gap without.", "The magnetic orders were compared without spin–orbit coupling, which is strong on Pt, and can change which is lowest.", "r²SCAN+rVV10 can choose the wrong magnetic order, or give one to a crystal that really has none."], "caution": "Some of these results are doubtful; see the notes after them.", "structure": {"cell": {"a": 4.989, "c": 6.981}, "sites": [["Pt", "1a", 0, 0, 0], ["S", "2d", "1/3", "2/3", 0.24], ["O", "6g", 0.0506, 0.3833, 0.1914], ["F", "2d", "1/3", "2/3", 0.4634]], "relaxed_in": "r²SCAN+rVV10", "starting_structure": "a calculated one from the Alexandria database"}, "values": {"has_imaginary_modes": false, "highest_frequency_cm-1": 1299, "optical_frequencies_at_gamma_cm-1": [87, 87, 91, 91, 128, 129, 136, 136, 173, 173, 271, 283, 402, 402, 403, 403, 536, 538, 579, 579, 588, 588, 787, 829, 1045, 1077, 1189, 1189, 1197, 1197], "highest_longitudinal_frequency_at_gamma_cm-1": 1299, "frequencies_at_zone_boundary_cm-1": {"A": [29, 29, 44, 82, 82, 95, 95, 121, 123, 123, 135, 182, 182, 278, 281, 400, 400, 405, 405, 542, 543, 579, 579, 588, 588, 829, 845, 1075, 1087, 1189, 1189, 1197, 1197], "L": [48, 58, 75, 83, 84, 104, 105, 124, 134, 138, 163, 177, 178, 223, 265, 398, 406, 410, 412, 535, 539, 584, 588, 592, 594, 800, 807, 1050, 1054, 1202, 1202, 1214, 1282], "M": [51, 64, 69, 72, 86, 102, 105, 129, 132, 134, 168, 176, 183, 218, 269, 395, 404, 412, 412, 535, 539, 585, 590, 593, 594, 796, 809, 1049, 1057, 1200, 1203, 1212, 1290]}, "dispersion_cm-1": {"(ζ, 0, 0)": {"ζ = 0": [0, 0, 0, 86, 91, 91, 91, 128, 129, 136, 136, 173, 194, 271, 283, 402, 402, 403, 407, 536, 538, 579, 579, 588, 599, 787, 829, 1045, 1077, 1189, 1197, 1197, 1299], "ζ = 1/4*": [31, 34, 58, 82, 84, 106, 107, 116, 127, 141, 152, 176, 185, 248, 275, 397, 402, 409, 410, 534, 539, 580, 586, 589, 597, 790, 821, 1046, 1068, 1193, 1202, 1206, 1294], "ζ = 1/2": [51, 64, 69, 72, 86, 102, 105, 129, 132, 134, 168, 176, 183, 218, 269, 395, 404, 412, 412, 535, 539, 585, 590, 593, 594, 796, 809, 1049, 1057, 1200, 1203, 1212, 1290]}, "(ζ, ζ, 0)": {"ζ = 0": [0, 0, 0, 86, 91, 91, 91, 128, 129, 136, 136, 173, 194, 271, 283, 402, 402, 403, 407, 536, 538, 579, 579, 588, 599, 787, 829, 1045, 1077, 1189, 1197, 1197, 1299], "ζ = 1/3*": [37, 72, 72, 85, 85, 91, 121, 124, 124, 156, 156, 169, 182, 244, 244, 400, 405, 405, 415, 537, 537, 588, 591, 591, 593, 801, 801, 1052, 1052, 1202, 1215, 1215, 1275], "ζ = 1/2": [51, 64, 69, 72, 86, 102, 105, 129, 132, 134, 168, 176, 183, 218, 269, 395, 404, 412, 412, 535, 539, 585, 590, 593, 594, 796, 809, 1049, 1057, 1200, 1203, 1212, 1290]}, "(0, 0, ζ)": {"ζ = 0": [0, 0, 0, 86, 86, 91, 91, 128, 133, 136, 136, 173, 173, 276, 283, 402, 402, 403, 403, 538, 543, 579, 579, 588, 588, 829, 842, 1077, 1082, 1189, 1189, 1197, 1197], "ζ = 1/4*": [20, 20, 30, 84, 84, 94, 94, 125, 129, 129, 134, 178, 178, 277, 282, 400, 400, 404, 404, 540, 543, 579, 579, 588, 588, 829, 844, 1075, 1085, 1189, 1189, 1197, 1197], "ζ = 1/2": [29, 29, 44, 82, 82, 95, 95, 121, 123, 123, 135, 182, 182, 278, 281, 400, 400, 405, 405, 542, 543, 579, 579, 588, 588, 829, 845, 1075, 1087, 1189, 1189, 1197, 1197]}}, "density_of_states": {"bin_width_cm-1": 100, "percent_of_modes": [17, 23, 6, 3, 10, 18, 0, 2, 4, 0, 6, 3, 9]}, "mean_frequency_cm-1": 473, "mean_frequency_by_element_cm-1": {"Pt": 104, "S": 673, "O": 508, "F": 352}, "debye_temperature_of_the_mean_frequency_K": 907, "widest_gap_cm-1": 200, "branch_groups": [{"branches": 13, "range_cm-1": [0, 194], "kinetic_energy_percent": {"O": 43, "F": 22, "Pt": 21, "S": 14}}, {"branches": 2, "range_cm-1": [218, 283], "kinetic_energy_percent": {"O": 72, "Pt": 11}}, {"branches": 4, "range_cm-1": [395, 416], "kinetic_energy_percent": {"O": 71, "F": 26}}, {"branches": 2, "range_cm-1": [531, 543], "kinetic_energy_percent": {"O": 59, "F": 26, "S": 15}}, {"branches": 4, "range_cm-1": [579, 599], "kinetic_energy_percent": {"O": 71, "S": 20}}, {"branches": 2, "range_cm-1": [787, 845], "kinetic_energy_percent": {"F": 51, "S": 37, "O": 12}}, {"branches": 2, "range_cm-1": [1045, 1087], "kinetic_energy_percent": {"O": 85, "S": 15}}, {"branches": 4, "range_cm-1": [1189, 1299], "kinetic_energy_percent": {"O": 55, "S": 45}}], "zero_point_energy_meV_per_atom": 87.9, "vibrational_free_energy_meV_per_atom": {"50 K": 87, "100 K": 85, "200 K": 73, "298 K": 54, "600 K": -36, "1000 K": -205}, "vibrational_entropy_J_per_K_mol_atoms": {"50 K": 2.9, "100 K": 7.7, "200 K": 15.3, "298 K": 21.3, "600 K": 34.8, "1000 K": 46.3}, "isochoric_heat_capacity_J_per_K_mol_atoms": {"50 K": 4.9, "100 K": 8.8, "200 K": 13.5, "298 K": 16.6, "600 K": 21.5, "1000 K": 23.5}, "isochoric_specific_heat_at_298_K_J_per_g_K": 0.465, "mean_on_site_force_constant_N_per_m": {"Pt": 196, "S": 1234, "O": 383, "F": 218}, "rms_displacement_along_one_axis_at_298_K_Å": {"Pt": 0.116, "S": 0.121, "O": 0.151, "F": 0.169}, "rms_displacement_along_one_axis_at_0_K_Å": {"Pt": 0.036, "S": 0.047, "O": 0.069, "F": 0.073}, "rms_displacement_by_axis_at_298_K_Å": {"Pt": {"c": 0.127, "perpendicular to c": 0.109}, "S": {"c": 0.122, "perpendicular to c": 0.12}, "O": {"c": 0.174, "perpendicular to c": 0.138}, "F": {"c": 0.125, "perpendicular to c": 0.188}}}, "ground_state": {"method": "r²SCAN+rVV10", "program": "dft", "energy_above_hull_meV_per_atom": 79, "magnetic_order": "ferromagnetic", "kind_of_order_is_decided_in_this_method": false}, "notes_on_the_results": {"notes": ["For the interpolation, each force constant, apart from the dipoles' part, which is summed by Ewald's method, is shared among its pair's periodic images, with weights that fall as the seventh power of their distance, and the shares are then adjusted to meet Born and Huang's conditions of rotational invariance and zero stress. That leaves the modes at the superlattice's own wavevectors as they were calculated.", "Calculated apart, the lowest mode is 23 cm⁻¹ at q = (1/8, 1/8, 0), where the interpolation gives 21. Wavevectors q are in the reciprocal axes of the conventional cell.", "The zone's boundary is listed only where a wave doubles the cell. The softest mode there has 52% of its kinetic energy on Pt, 28% on O and 16% on S, and moves the atoms mostly perpendicular to c.", "The displacements are rough, since they rest on long waves that slide layers, chains or molecules past one another.", "The forces are those of its calculated ferromagnetic order at 0 K.", "The dispersion's lines are in the reciprocal axes of the conventional cell, and run from Γ up to the wave that doubles the primitive cell. A point with * is interpolated, which is least sure for the lowest branches, and can make a real mode imaginary, or an imaginary one real. At ζ = 0 the longitudinal modes have their shift for that direction. On a superlattice under 10 Å across, a low mode with * can be off by half or more, as one was in our test of HfVGe.", "The remaining notes are on the crystal's structure and ground state.", "The magnetic order is undecided, since the lowest states are too close to rank with confidence."]}, "run_times": {"this_property": ["r²SCAN+rVV10 single point, 73 runs (spin-polarised): from 11 s (11 atoms, 192 k-points) to 4.6 min (88 atoms, 24 k-points) on 16 vCPUs, summing to 76 min.", "PBEsol+U single point (11 atoms, 72 k-points, spin-polarised): 9 s on 4 vCPUs (Intel Xeon).", "PBEsol+U relaxation, 2 runs (11 atoms, spin-polarised): 6 s (75 k-points, 2 steps) and 26 s (72 k-points, 13 steps) on 4 vCPUs.", "PBEsol+U relaxation (11 atoms, 288 k-points, spin-polarised, 2 steps): 12 s on 16 vCPUs (Intel Xeon).", "PBEsol+U single point with band energies, 3 runs (11 atoms, 288 k-points, spin-polarised): from 10 s (bands at 74 k-points) to 13 s (bands at 52 k-points) on 16 vCPUs (Intel Xeon), summing to 34 s.", "PBEsol+U DFPT permittivity and Born charges with their ground state (11 atoms, 75 k-points, further k-points of its own for the field's response, spin-polarised): 20 s on 16 vCPUs (Intel Xeon).", "phonopy, phonon spectrum and thermal properties from given force constants (11 atoms): 5 s on 4 vCPUs (AMD EPYC).", "phonopy, phonon spectrum and thermal properties from given force constants (11 atoms): 48 s on 1 vCPU (Intel Xeon).", "phonopy, phonon density of states from given force constants (11 atoms): 21 s on 1 vCPU (Intel Xeon).", "phonopy, phonon dispersion from given force constants (11 atoms): 1 s on 1 vCPU (Intel Xeon).", "Together these used 21 vCPU-hours."]}}